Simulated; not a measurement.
{"formula": "PdCu3N", "space_group": "Pm-3m", "property": "electric field gradients and quadrupole couplings", "method": {"name": "r²SCAN", "program": "dft", "known_error": "In our tests on 74 crystals, 83 quadrupole couplings of various elements lay typically 10% from the measured ones, and within 25% four times in five, though small ones can be far off."}, "notes": ["The gradients are for atoms at rest. Vzz is the tensor's principal value of largest size. A coupling is the size of eQVzz/h, for the isotope's tabulated quadrupole moment Q (Stone, IAEA, INDC(NDS)-0833, 2021)."], "caution": "The crystal's structure or ground state is in some doubt; see the notes after the results.", "structure": {"cell": {"a": 3.843}, "sites": [["Pd", "1a", 0, 0, 0], ["Cu", "3c", 0, 0.5, 0.5], ["N", "1b", 0.5, 0.5, 0.5]], "relaxed_in": "r²SCAN", "starting_structure": "a calculated one from the Open Quantum Materials Database"}, "values": {"sites": {"Pd": {"Vzz_1e21_V_per_m2": 0.0}, "Cu": {"Vzz_1e21_V_per_m2": -0.86, "asymmetry": 0.0, "Vzz_axis": "along ⟨100⟩ (towards a neighbouring N)", "isotope": "63Cu", "quadrupole_coupling_size_MHz": 4.58, "highest_NQR_line_MHz": 2.29}, "N": {"Vzz_1e21_V_per_m2": 0.0}}}, "ground_state": {"method": "r²SCAN", "program": "dft", "energy_above_hull_meV_per_atom": 131, "magnetic_order": "none"}, "notes_on_the_results": {"notes": ["Among the atoms of Cu, Vzz lies along 3 different directions.", "By Löwdin's projections, Cu's d orbitals hold 9.63 electrons, and dxy + dx²−y² − (dxz + dyz)/2 − dz² is +0.26, with z along the axis of Vzz. These counts move charge from anions to cations, so they compare only between sites with like neighbours, and to about 0.03 electron. A positive imbalance makes Vzz more positive, but uneven p orbitals, which aren't counted, often outweigh it.", "The remaining notes are on the crystal's structure and ground state.", "The ground state's bands, in r²SCAN, touch or overlap only slightly, and that functional can close a real gap."]}, "run_times": {"this_property": ["r²SCAN single point with electric field gradients, 2 runs (5 atoms): 11 s (3,456 k-points) and 18 s (6,750 k-points) on 4 vCPUs.", "r²SCAN single point (5 atoms, 1,458 k-points): 8 s on 4 vCPUs (AMD EPYC).", "Together these used 2.5 vCPU-minutes."]}}